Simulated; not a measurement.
{"formula": "ZrCo2Ni4", "space_group": "I4/mmm", "property": "relaxed structure and formation energy", "method": {"name": "r²SCAN", "program": "dft", "known_error": "On magnetic metals in our tests, it missed measured formation enthalpies by 0.08 eV per atom and volumes by 2% on average. Its competing phases and elements may have used any of our builds. Put on one zero, their energies agreed within 0.13 meV per atom in nine of ten, but about one magnetic run in fifty ended in another state."}, "notes": ["A learned potential took the relaxation's first steps, and DFT finished it. No distortion of lower symmetry was looked for, except any that an order of spins or orbitals brings, so the crystal may be unstable against one.", "The hull is built from a list of measured and predicted phases of these elements, in the same method. Most of those were relaxed by a learned potential and then loosely by DFT, which in a few left the potential's cell as it was.", "In our tests the cohesive energies of 22 transition metals missed by 0.4 eV per atom on average, and a compound carries its elements' errors in proportion.", "The states at the Fermi level are averaged over about 0.1 eV.", "The formation energy is relative to ω-Zr (lower in r²SCAN than its usual form), ferromagnetic fcc Co (lower in r²SCAN than its usual form) and ferromagnetic fcc Ni.", "Our list of phases has no other structure of this formula, so none was compared.", "r²SCAN puts the magnetic metals Cr, Fe and Co too low in energy beside many of their compounds, so one that has been made can seem unstable, most of all where that element is among its competing phases. In our tests, the formation energies of CoSb, Co₂P, Zr₂Co, HfCo₂, FeGe, FeSi and Cr₃Si lay about 0.1 to 0.2 eV per atom above measured ones, but those of Pt's alloys with Cr or Fe (CrPt₃, FePt, FePt₃ and Fe₃Pt) lay about as far below.", "r²SCAN can give a metal moments that are too large, or that the real one lacks, and can choose the wrong order."], "values": {"formation_energy_eV_per_atom": -0.186, "energy_above_hull_meV_per_atom": 79, "cohesive_energy_eV_per_atom": 5.01, "band_gap_eV": 0.0, "states_at_fermi_level_per_eV_per_atom": 0.87, "unenhanced_sommerfeld_coefficient_mJ_per_K2_per_mol_of_atoms": 2.05, "density_g_per_cm3": 8.69, "volume_Å3_per_atom": 12.11, "magnetic_order": "ferromagnetic", "kind_of_order_is_decided_in_this_method": true, "net_moment_μB_per_formula_unit": 4.69, "dimensions_of_bonding": 3, "is_polar": false, "nearest_neighbours_Å": {"Co–Co": 2.31, "Ni–Ni": 2.37, "Zr–Ni": 2.61}, "neighbours": {"Zr": "12 Ni (4 at 2.61 and 8 at 2.85 Å) and 8 Co at 3.24 Å", "Co": "2 Co at 2.31 Å, 8 Ni at 2.48 Å and 4 Zr at 3.24 Å", "Ni": "4 Ni (2 at 2.37 and 2 at 2.50 Å), 4 Co at 2.48 Å and 3 Zr (1 at 2.61 and 2 at 2.85 Å)"}, "lowest_mixture_of_other_formulas": [{"formula": "Zr2Ni7", "space_group": "C2/m", "share_of_atoms": 0.643, "formation_energy_eV_per_atom": -0.402, "structure_is_from": "the Materials Project"}, {"formula": "Co3Ni", "space_group": "P6_3/mmc", "share_of_atoms": 0.286, "formation_energy_eV_per_atom": -0.021, "structure_is_from": "the Materials Project"}, {"formula": "Co", "share_of_atoms": 0.071}], "energy_above_that_mixture_meV_per_atom": 79}, "structure": {"cell": {"a": 6.054, "c": 4.627}, "sites": [["Zr", "2a", 0, 0, 0], ["Co", "4d", 0, 0.5, 0.25], ["Ni", "8h", 0.3046, 0.3046, 0]], "relaxed_in": "r²SCAN", "before_relaxation": {"source": "a calculated one from the Alexandria database", "space_group": "I4/mmm", "cell": {"a": 6.091, "c": 4.676}, "sites": [["Zr", "2a", 0, 0, 0], ["Co", "4d", 0, 0.5, 0.25], ["Ni", "8h", 0.3047, 0.3047, 0]]}}, "run_times": {"relaxation_and_ground_state": ["The learned potential PET-OMat, first guess at the structure, which DFT may not use (7 atoms): 8 s on 4 vCPUs (Intel Xeon).", "r²SCAN single point, 11 runs: from 10 s (7 atoms, 360 k-points, light settings) to 2.3 min (14 atoms, 180 k-points, spin-polarised, light settings) on 4 vCPUs (Intel Xeon), summing to 7.0 min.", "r²SCAN single point, 6 runs (spin-polarised): from 12 s (14 atoms, 180 k-points, light settings) to 51 s (14 atoms, 540 k-points) on 16 vCPUs (Intel Xeon), summing to 3.1 min.", "r²SCAN relaxation, 4 runs (spin-polarised): from 14 s (7 atoms, 8×8×8 k-mesh, 5 steps) to 53 s (14 atoms, 256 k-points, 5 steps) on 16 vCPUs, summing to 1.9 min.", "r²SCAN single point with band energies (7 atoms, 11×11×11 k-mesh, bands at 248 k-points, spin-polarised): 36 s on 16 vCPUs (Intel Xeon).", "Together these used 2.0 vCPU-hours."]}}